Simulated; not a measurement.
{"material": "amorphous In₇₁Zn₂₉ oxide", "nominal_atomic_percent": {"In": 30.15, "O": 57.54, "Zn": 12.31}, "how_its_cells_were_made": "The learned potential PET-MAD-S 1.6 cooled 6 melts of about 99 atoms (starting temperature 3100 to 3400 K) at 68 to 210 K/ps, with its pressure corrected to DFT's, to 45% of their starting temperature, and then to 300 K in a few ps. VASP, in r²SCAN+rVV10 without spin, then relaxed each glass's atoms and volume at 0 K. Springs kept the hot anions from pairing. So fast a quench leaves more disorder than a real glass has, and the composition may really crystallise or unmix.", "cell": "Number 2 of 6. One cell's values scatter about the glass's.", "atoms_in_the_cell": {"In": 30, "O": 57, "Zn": 12}, "structure": {"method": "A learned potential's quench, last relaxed in r²SCAN+rVV10 by our DFT code.", "cubic_cell_side_angstrom": 10.875, "positions_angstrom": {"In": [[4.05, 1.88, 9.62], [1.83, 10.5, 9.57], [10.05, 10.53, 7.23], [0.81, 0.38, 4.5], [1.75, 4.7, 8.87], [3.75, 10.85, 6.19], [4.13, 3.36, 6.6], [9.53, 3.13, 2.67], [7.71, 7.8, 7.88], [8.88, 10.2, 3.1], [0.57, 8.36, 1.42], [6.85, 1.22, 0.57], [4.29, 5.1, 3.83], [9.91, 2.68, 9.74], [7.05, 0.99, 8.18], [6.75, 10.31, 5.26], [3.63, 7.58, 1.44], [6.51, 4.31, 8.67], [1.07, 1.12, 1.33], [1.12, 4.73, 1.38], [6.76, 4.91, 0.95], [9.93, 7.81, 5.33], [4.21, 6.95, 9.32], [2.57, 8.18, 4.48], [4.04, 10.63, 2.4], [1.15, 4.83, 5.05], [9.63, 5.09, 7.75], [6.38, 2.42, 3.4], [9.27, 9.97, 10.43], [9.2, 2.41, 5.81]], "O": [[7.58, 6.78, 1.4], [7.68, 8.52, 5.97], [2.25, 4.26, 3.17], [0.59, 4.39, 7.03], [10.81, 2.79, 0.89], [2.81, 0.83, 0.15], [1.99, 9.9, 5.5], [4.7, 6.14, 0.29], [5.85, 5.96, 5.06], [2.02, 6.72, 8.69], [8.59, 9.67, 8.54], [7.88, 3.46, 4.54], [0.72, 9.31, 8.17], [5.51, 3.3, 10.39], [2.88, 3.09, 8.3], [2.32, 1.0, 3.01], [5.81, 2.65, 7.62], [2.75, 1.88, 5.77], [6.03, 7.99, 9.01], [4.8, 3.09, 4.57], [10.62, 3.37, 4.41], [7.59, 5.63, 7.36], [5.7, 0.51, 9.78], [2.4, 4.01, 10.82], [9.83, 7.18, 7.49], [10.06, 9.85, 5.15], [3.1, 0.5, 8.14], [4.77, 10.53, 4.4], [5.29, 4.26, 2.22], [0.36, 10.21, 0.33], [8.71, 6.33, 4.56], [4.73, 5.34, 8.06], [10.39, 0.84, 2.86], [8.39, 1.25, 9.98], [9.97, 8.38, 2.83], [7.94, 10.21, 1.1], [10.05, 7.81, 10.6], [7.12, 8.97, 3.44], [8.25, 0.68, 6.57], [9.99, 5.19, 1.81], [2.32, 9.12, 2.46], [0.91, 6.91, 4.86], [3.72, 8.11, 6.32], [8.84, 3.14, 7.84], [3.19, 5.04, 5.7], [7.71, 2.95, 1.69], [5.33, 1.32, 1.94], [3.36, 8.91, 9.38], [1.74, 6.72, 1.0], [4.94, 9.15, 1.19], [10.61, 4.76, 9.66], [7.67, 0.82, 3.94], [5.66, 10.53, 7.11], [7.92, 4.87, 10.12], [0.08, 1.29, 6.23], [3.93, 7.07, 3.4], [0.29, 1.17, 8.95]], "Zn": [[5.1, 9.72, 8.95], [0.22, 7.57, 8.98], [7.5, 5.04, 5.47], [4.54, 6.42, 6.45], [4.12, 4.23, 0.63], [3.02, 2.52, 3.9], [6.72, 8.56, 1.54], [2.35, 8.43, 7.55], [9.34, 6.0, 0.01], [9.02, 6.66, 2.7], [1.53, 1.86, 7.44], [6.87, 7.45, 4.49]]}}, "density": {"method": "The volume that VASP's r²SCAN+rVV10 gave after the learned potential's quench.", "known_error": "It was 4% from the measured density (root mean square) in 45 oxide glasses and dense films.", "g_per_cm3": 6.64}, "thermal_conductivity": {"method": "Calculated by the harmonic theory of Allen and Feldman, in r²SCAN+rVV10 without spin, by our plane-wave PAW DFT code. That relaxed the cell's atoms again at its volume, to 0.003 eV/Å, and found its force constants by perturbation theory, at 500 eV and Γ. They were interpolated to 4×4×4 wavevectors, with the long-ranged forces of the Born charges. A mode's diffusivity sums its couplings to the others by the heat flux, and we gave that sum's delta function a Gaussian's standard deviation of 0.96 meV, which is four spacings of the lower half of the modes. The modes have Bose–Einstein statistics, and the structure is frozen at every temperature. Anharmonicity, the long free paths of sound waves, any electrons' heat and a film's interfaces are left out.", "known_error": "It usually reads low, and it failed its check on films. For about 55 bulk oxide glasses at room temperature, it gave a median 0.8 of the measured value, and 0.65 to 1.1 for eight in ten. About a quarter of those were measured as diffusivities, which we multiplied by our own heat capacities. For 19 oxide and nitride films the median was 0.8 too, but that range was 0.5 to 1.6, and it predicted the changes between one laboratory's films no better than assuming none. In–Zn and In–Ga–Zn oxides read 0.45 to 0.75, and no oxide of Hf or Zr could be checked. Other temperatures are nearly unchecked, and the cold values can be much lower still, as Si₃N₄'s was at 100 K.", "at_300_k_w_per_m_k": 0.787, "along_x_y_and_z_at_300_k_w_per_m_k": [0.804, 0.774, 0.785], "by_temperature_w_per_m_k": {"100 K": 0.465, "150 K": 0.595, "200 K": 0.685, "250 K": 0.746, "300 K": 0.787, "400 K": 0.837, "500 K": 0.863, "600 K": 0.879}}, "dielectric_response": {"method": "Perturbation theory in r²SCAN+rVV10 by our DFT code, on a shifted 2×2×2 mesh, with the ions' part from the harmonic modes at Γ. One soft mode can dominate that part in a cell.", "known_error": "These weren't themselves checked against measurements. In 356 oxide cells both constants were a median 2% above those of a method in VASP, whose static constant erred by about 25% against measured oxides. That one was 1.6 to 1.8 times too high for five of nine films with much La or Zr, and only 0.4 to 0.6 of the four highest measured constants, those of Nb₂O₅, SrTa₂O₆, LaLuO₃ and a bismuth borate.", "electronic_dielectric_constant": 4.59, "static_dielectric_constant": 16.2, "mean_born_charges_e": {"In": 3.25, "O": -2.15, "Zn": 2.11}}, "notes_on_the_results": {"remarks": ["2 of the 6 melts showed Bragg peaks at first, and ended amorphous only when cooled again, faster."]}, "run_times": ["r²SCAN+rVV10 relaxation, perturbation theory with a field and Allen–Feldman sums in our DFT code (99 atoms): 637 s on 16 vCPUs (AMD EPYC)."]}